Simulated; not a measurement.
{"formula": "FeSnF6·6H2O", "space_group": "R-3", "property": "orbital make-up of the electronic states", "method": {"name": "r²SCAN+U+rVV10 (U = 2.5 eV on Fe), with Löwdin's projections of the states", "program": "our DFT code", "known_error": "In our tests on eleven compounds of Cr to Ni, VASP's U, which acts on other orbitals than our DFT code's, gave the d states 1 to 9 points more of the valence edge, in one made the lowest empty state another band's, and moved the d states' centre up by up to 0.4 eV and the anion's p down by up to 0.6 in the five where those were compared, while another choice of orbitals often changes a share by 10 to 60% of itself."}, "notes": ["Our DFT code projects the states on free atoms' orbitals, made orthogonal by Löwdin's method, and our own script averages over energy, so counts and shares are approximate.", "A shell's centre is the mean energy of the middle 80% of its filled states, over all its element's atoms, and its marks are the means around their 10% and 90% points. Its count includes its share of the bonds, so a formally empty shell has one too.", "What a shell has below the lowest energy that is counted, as in the 2s bands of N, O and F, is left out, so its count can be short.", "Energies are from the valence-band top, and states are counted down to −12 eV, or −17 for Sn 5s. A shell may have gaps between its marks, so its centre is a mean and needn't be a level. Weight in a distant band can pull a mark far out, and the centre too.", "The U lowers the filled states of the shell that it acts on and raises the empty ones, so these figures depend on its size.", "The shares of the highest filled and the lowest empty state are means over any states that are degenerate with them. Those within 0.3 eV can differ, since a flatter band nearby can outweigh that state.", "The rest of the states lies in shells that aren't named, such as most elements' outer s, or in no orbital, as between the atoms. Most metals' empty p shells aren't projected on, so their neighbours' counts and shares take in part of that weight.", "These states are calculated without spin–orbit coupling, which would split Sn 5p.", "The remaining notes are on the crystal's structure and ground state.", "In our tests on oxides, the gap in r²SCAN with a U missed measured ones by 0.5 eV on average, and was about as often too wide as too narrow.", "r²SCAN+U+rVV10 can choose the wrong magnetic order, or give one to a crystal that really has none."], "caution": "The crystal's structure or ground state is in some doubt; see the notes after the results.", "structure": {"cell": {"a": 9.559, "c": 10.088}, "sites": [["Fe", "3a", 0, 0, 0], ["Sn", "3b", 0, 0, 0.5], ["O", "18f", -0.0015, 0.1832, 0.1161], ["H", "18f", -0.004, 0.1792, 0.2124], ["H", "18f", 0.0368, 0.4306, 0.758], ["F", "18f", -0.0046, 0.8297, 0.6136]], "relaxed_in": "r²SCAN+U+rVV10 (U = 2.5 eV on Fe)", "starting_structure": "a measured one from the Crystallography Open Database"}, "values": {"filled_shells": {"Fe 3d": {"electrons_per_atom": 6.2, "centre_eV": -3.1, "lower_mark_eV": -6.4, "upper_mark_eV": -0.2}, "Sn 5s": {"electrons_per_atom": 0.5, "centre_eV": -9.63, "lower_mark_eV": -10.1, "upper_mark_eV": -8.8}, "Sn 5p": {"electrons_per_atom": 0.7, "centre_eV": -7.14, "lower_mark_eV": -8.0, "upper_mark_eV": -6.0}, "O 2p": {"electrons_per_atom": 5.1, "centre_eV": -5.88, "lower_mark_eV": -9.4, "upper_mark_eV": -3.1}, "H 1s": {"electrons_per_atom": 0.3, "centre_eV": -9.06, "lower_mark_eV": -9.7, "upper_mark_eV": -6.7}, "F 2p": {"electrons_per_atom": 5.6, "centre_eV": -5.7, "lower_mark_eV": -7.9, "upper_mark_eV": -4.9}}, "shares_within_0.3_eV_of_the_valence_band_top_percent": {"Fe 3d": 96, "O 2p": 2, "H 1s": 1, "the rest": 1}, "shares_within_0.3_eV_of_the_conduction_band_bottom_percent": {"Sn 5s": 40, "H 1s": 22, "F 2p": 15, "O 2p": 2, "Sn 5p": 1, "the rest": 20}, "shares_of_the_highest_filled_state_percent": {"Fe 3d": 96, "O 2p": 2, "H 1s": 1, "the rest": 1}, "shares_of_the_lowest_empty_state_percent": {"Sn 5s": 37, "H 1s": 25, "F 2p": 13, "O 2p": 1, "the rest": 23}, "other_spins_edge_below_the_valence_band_top_eV": 1.65, "other_spins_edge_above_the_conduction_band_bottom_eV": 0.04, "top_and_bottom_have_opposite_spins": true}, "ground_state": {"method": "r²SCAN+U+rVV10", "program": "our DFT code", "energy_above_hull_meV_per_atom": 1, "magnetic_order": "ferromagnetic", "kind_of_order_is_decided_in_this_method": false}, "notes_on_the_results": {"notes": ["The remaining notes are on the crystal's structure and ground state.", "Its volume ends 6% smaller than in the measured structure from which it began. The calculation leaves out thermal and zero-point expansion.", "The magnetic order is undecided, since the lowest states are too close to rank with confidence.", "The electrons with a U may settle in several states, and this is the lowest that a search found in this cell."]}, "run_times": {"this_property": ["Our DFT code, r²SCAN+U+rVV10 single point with density of states (26 atoms, 4×4×4 k-mesh, 9×9×9 k-mesh for the density of states, spin-polarised): 43 s on 16 vCPUs (Intel Xeon)."]}}